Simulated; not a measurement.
{"formula": "ScZrFeCu", "space_group": "F-43m", "property": "orbital make-up of the electronic states", "method": {"name": "r²SCAN, with Löwdin's projections of the states", "program": "our DFT code", "known_error": "In our tests on 61 crystals, our DFT code and VASP agreed within 0.05 eV on a centre and 1 point on a share nine times in ten, but another choice of orbitals often changes a share by 10 to 60% of itself, and typically moves a centre by 0.1 eV, or by 0.3 for an early metal's d and 0.7 for a metal's p."}, "notes": ["Our DFT code projects the states on free atoms' orbitals, made orthogonal by Löwdin's method, and our own script averages over energy, so counts and shares are approximate.", "A shell's centre is the mean energy of the middle 80% of its filled states, over all its element's atoms, and its marks are the means around their 10% and 90% points. Its count includes its share of the bonds, so a formally empty shell has one too.", "Energies are from the Fermi level, and states are counted down to −12 eV, or −17 for Sc 3d and Zr 4d. A shell may have gaps between its marks, so its centre is a mean and needn't be a level. Weight in a distant band can pull a mark far out, and the centre too.", "Densities of states are of both spins, and are converged to about 5%, except beside narrow peaks and in dips. Those at the Fermi level are averaged over about 0.1 eV, so beside a steep edge they take in its tail.", "The rest of the states lies in shells that aren't named, such as most elements' outer s, or in no orbital, as between the atoms. Most metals' empty p shells aren't projected on, so their neighbours' counts and shares take in part of that weight.", "The d shell of Sc is wide enough to take in part of the neighbours' states, so its weight in the filled states and at the Fermi level can be too high.", "The remaining notes are on the crystal's structure and ground state.", "r²SCAN puts the magnetic metals Cr, Fe and Co too low in energy beside many of their compounds, so one that has been made can seem unstable, most of all where that element is among its competing phases.", "r²SCAN can give a metal moments that are too large, or that the real one lacks, and can choose the wrong order."], "values": {"filled_shells": {"Sc 3d": {"electrons_per_atom": 1.9, "centre_eV": -1.76, "lower_mark_eV": -3.9, "upper_mark_eV": -0.3}, "Zr 4d": {"electrons_per_atom": 3.3, "centre_eV": -1.92, "lower_mark_eV": -4.0, "upper_mark_eV": -0.4}, "Fe 3d": {"electrons_per_atom": 6.9, "centre_eV": -1.48, "lower_mark_eV": -2.7, "upper_mark_eV": -0.5}, "Cu 3d": {"electrons_per_atom": 9.6, "centre_eV": -3.43, "lower_mark_eV": -3.8, "upper_mark_eV": -2.5}}, "states_at_the_fermi_level_per_eV_per_atom": 0.88, "mean_states_per_eV_per_atom_in_ranges_from_the_fermi_level": {"−1.5 to 0 eV": 1.1, "−0.3 to 0 eV": 0.89, "0 to 0.3 eV": 0.76, "0 to 1.5 eV": 0.74}, "shares_at_the_fermi_level_percent": {"Zr 4d": 27, "Fe 3d": 26, "Sc 3d": 20, "Cu 3d": 6, "the rest": 21}, "states_at_the_fermi_level_per_eV_per_atom_of_its_element": {"Sc 3d": 0.72, "Zr 4d": 0.94, "Fe 3d": 0.9, "Cu 3d": 0.2}}, "structure": {"cell": {"a": 6.428}, "sites": [["Sc", "4a", 0, 0, 0], ["Zr", "4b", 0.5, 0.5, 0.5], ["Fe", "4c", 0.25, 0.25, 0.25], ["Cu", "4d", 0.75, 0.75, 0.75]], "relaxed_in": "r²SCAN", "starting_structure": "a calculated one from the Alexandria database"}, "ground_state": {"method": "r²SCAN", "program": "our DFT code", "energy_above_hull_meV_per_atom": 143, "magnetic_order": "ferromagnetic"}, "notes_on_the_results": {"notes": ["Within 1.5 eV of the Fermi level the density of states, per eV and atom and averaged over about 0.1 eV, is highest (1.82) at −0.65 eV. It stays above half of that from −0.93 to −0.33 eV. Within 1.5 eV of the Fermi level it is lowest (0.52) at +1.00 eV."]}, "run_times": {"this_property": ["Our DFT code, r²SCAN single point with density of states (4 atoms, 10×10×10 k-mesh, 18×18×18 k-mesh for the density of states, spin-polarised): 2.1 min on 4 vCPUs (Intel Xeon)."]}}